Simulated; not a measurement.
{"formula": "Y2ZnIn", "space_group": "Fm-3m", "property": "relaxed structure and formation energy", "method": {"name": "r²SCAN", "program": "dft", "known_error": "On alloys and other crystals with few anions or none in our tests, it missed measured formation enthalpies by 0.05 eV per atom and volumes by 1.5% on average. Its competing phases and elements may have used any of our builds. Put on one zero, their energies agreed within 0.13 meV per atom in nine of ten, but about one magnetic run in fifty ended in another state."}, "notes": ["A learned potential took the relaxation's first steps, and DFT finished it. No distortion of lower symmetry was looked for, except any that an order of spins or orbitals brings, so the crystal may be unstable against one.", "The hull is built from a list of measured and predicted phases of these elements, in the same method. Most of those were relaxed by a learned potential and then loosely by DFT, which in a few left the potential's cell as it was.", "In our tests the cohesive energies of 22 transition metals missed by 0.4 eV per atom on average, and a compound carries its elements' errors in proportion.", "The states at the Fermi level are averaged over about 0.1 eV.", "The formation energy is relative to hcp Y (ferromagnetic in r²SCAN, unlike the real metal; the moments lower that metal by about 40 meV per Y atom), hcp Zn and tetragonal In.", "The relaxed crystal is itself among the listed phases, one from the Materials Project."], "caution": "Some of these results are doubtful; see the notes after them.", "values": {"formation_energy_eV_per_atom": -0.502, "energy_above_hull_meV_per_atom": 38, "cohesive_energy_eV_per_atom": 3.53, "band_gap_eV": 0.0, "states_at_fermi_level_per_eV_per_atom": 0.68, "unenhanced_sommerfeld_coefficient_mJ_per_K2_per_mol_of_atoms": 1.61, "density_g_per_cm3": 6.01, "volume_Å3_per_atom": 24.72, "magnetic_order": "none", "list_of_orders": [{"order": "parallel spins", "energy_meV_per_magnetic_atom": -1.5}, {"order": "no moments", "energy_meV_per_magnetic_atom": 0}], "dimensions_of_bonding": 3, "is_polar": false, "nearest_neighbours_Å": {"Y–In": 3.18, "Y–Zn": 3.18}, "neighbours": {"Y": "4 In at 3.18 Å, 4 Zn at 3.18 Å and 6 Y at 3.67 Å", "Zn": "8 Y at 3.18 Å [cube]", "In": "8 Y at 3.18 Å [cube]"}, "shortest_distances_of_other_pairs_Å": {"Zn–In": 3.67}, "lowest_mixture_of_other_formulas": [{"formula": "Y3In2", "space_group": "I4/mcm", "share_of_atoms": 0.625, "formation_energy_eV_per_atom": -0.592, "structure_is_by_analogy": true}, {"formula": "YZn2", "space_group": "Imma", "share_of_atoms": 0.375, "formation_energy_eV_per_atom": -0.453, "structure_is_by_analogy": true}], "energy_above_that_mixture_meV_per_atom": 38}, "structure": {"cell": {"a": 7.341}, "sites": [["Y", "8c", 0.25, 0.25, 0.25], ["Zn", "4a", 0, 0, 0], ["In", "4b", 0.5, 0.5, 0.5]], "relaxed_in": "r²SCAN", "before_relaxation": {"source": "a calculated one from the Materials Project", "space_group": "Fm-3m", "cell": {"a": 7.343}, "sites": [["Y", "8c", 0.25, 0.25, 0.25], ["Zn", "4a", 0, 0, 0], ["In", "4b", 0.5, 0.5, 0.5]]}}, "notes_on_the_results": {"notes": ["Another structure of this formula, one from OQMD in space group P4/mmm, lies 13 meV per atom below the crystal. That structure has a formation energy of −0.515 eV per atom and 24.5 Å³ per atom, and is listed with 4 atoms in its primitive cell. On its own mesh of k-points, that structure's gap is zero in r²SCAN.", "This is the lowest state found from seven collinear starts. The list's distances and energies, per Y, are from rougher runs with fewer k-points, on the structure relaxed from parallel spins. With the two compared states relaxed and with the full k-points, none of them keeps its moments."]}, "run_times": {"relaxation_and_ground_state": ["The learned potential PET-MAD, first guess at the structure, which DFT may not use (4 atoms): 16 s on 4 vCPUs (AMD EPYC).", "r²SCAN single point, 17 runs: from 5 s (4 atoms, 7×7×7 k-mesh, light settings) to 19 s (8 atoms, 216 k-points, spin-polarised, light settings) on 4 vCPUs, summing to 2.9 min.", "r²SCAN relaxation, 2 runs (4 atoms, 4 steps): 9 s (7×7×7 k-mesh) and 16 s (13×13×13 k-mesh) on 4 vCPUs (AMD EPYC).", "r²SCAN relaxation, 4 runs (4 atoms, 13×13×13 k-mesh, spin-polarised, 4 steps): 9 to 12 s each on 16 vCPUs (AMD EPYC), summing to 41 s.", "r²SCAN single point with band energies (4 atoms, 432 k-points, bands at 96 k-points): 9 s on 4 vCPUs (AMD EPYC).", "Together these used 26 vCPU-minutes."]}}